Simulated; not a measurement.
{"formula": "Co5B16", "space_group": "Pmma", "property": "relaxed structure and formation energy", "method": {"name": "r²SCAN", "program": "dft", "known_error": "On alloys and other crystals with few anions or none in our tests, it missed measured formation enthalpies by 0.05 eV per atom and volumes by 1.5% on average."}, "notes": ["A learned potential took the relaxation's first steps, and DFT finished it. No distortion of lower symmetry was looked for, except any that an order of spins or orbitals brings, so the crystal may be unstable against one.", "The hull is built from a list of measured and predicted phases of these elements, in the same method. Most of those were relaxed by a learned potential and then loosely by DFT, which in a few left the potential's cell as it was.", "In our tests the cohesive energies of 22 transition metals missed by 0.4 eV per atom on average, and a compound carries its elements' errors in proportion.", "The states at the Fermi level are averaged over about 0.1 eV.", "A label such as Co1 counts that element's sites, in the structure's order.", "Our list of phases has no other structure of this formula, so none was compared.", "r²SCAN puts the magnetic metals Cr, Fe and Co too low in energy beside many of their compounds, so one that has been made can seem unstable, most of all where that element is among its competing phases. In our tests, the formation energies of CoSb, Co₂P, Zr₂Co, HfCo₂, FeGe, FeSi and Cr₃Si lay about 0.1 to 0.2 eV per atom above measured ones, but those of Pt's alloys with Cr or Fe (CrPt₃, FePt, FePt₃ and Fe₃Pt) lay about as far below."], "structure": {"cell": {"a": 18.946, "b": 2.92, "c": 5.426}, "sites": [["Co", "2a", 0, 0, 0], ["Co", "4i", 0.1539, 0, 0.4285], ["Co", "4j", 0.1834, 0.5, 0.0488], ["B", "2e", 0.25, 0, 0.2142], ["B", "2f", 0.25, 0.5, 0.3905], ["B", "4i", 0.0686, 0, 0.6945], ["B", "4i", 0.105, 0, 0.0169], ["B", "4i", 0.1619, 0, 0.7889], ["B", "4j", 0.009, 0.5, 0.7073], ["B", "4j", 0.0713, 0.5, 0.4933], ["B", "4j", 0.077, 0.5, 0.1778], ["B", "4j", 0.2026, 0.5, 0.668]], "relaxed_in": "r²SCAN", "before_relaxation": {"source": "a calculated one from the Materials Project", "space_group": "Pmma", "cell": {"a": 19.052, "b": 2.924, "c": 5.465}, "sites": [["Co", "2a", 0, 0, 0], ["Co", "4i", 0.1535, 0, 0.4287], ["Co", "4j", 0.1834, 0.5, 0.0491], ["B", "2e", 0.25, 0, 0.2198], ["B", "2f", 0.25, 0.5, 0.3928], ["B", "4i", 0.0682, 0, 0.6945], ["B", "4i", 0.1049, 0, 0.0167], ["B", "4i", 0.1613, 0, 0.7888], ["B", "4j", 0.0091, 0.5, 0.709], ["B", "4j", 0.0703, 0.5, 0.4937], ["B", "4j", 0.077, 0.5, 0.1787], ["B", "4j", 0.2029, 0.5, 0.6702]]}}, "values": {"formation_energy_eV_per_atom": -0.106, "energy_above_hull_meV_per_atom": 30, "cohesive_energy_eV_per_atom": 5.95, "band_gap_eV": 0.0, "states_at_fermi_level_per_eV_per_atom": 0.2, "unenhanced_sommerfeld_coefficient_mJ_per_K2_per_mol_of_atoms": 0.48, "density_g_per_cm3": 5.17, "volume_Å3_per_atom": 7.15, "magnetic_order": "none", "dimensions_of_bonding": 3, "is_polar": false, "nearest_neighbours_Å": {"B–B": 1.64, "Co–B": 1.96}, "neighbours": {"Co1": "12 B at 1.99 to 2.28 Å", "Co2": "12 B at 1.96 to 2.47 Å and 2 Co at 2.59 Å", "Co3": "9 B at 2.07 to 2.24 Å and 3 Co (1 at 2.52 and 2 at 2.59 Å) [1 more B at 2.99 Å]", "B1": "2 B at 1.75 Å (114° apart) and 6 Co (4 at 2.13 and 2 at 2.16 Å)", "B2": "4 B at 1.75 Å and 6 Co (2 at 2.24 and 4 at 2.34 Å)", "B3": "6 B at 1.82 to 1.88 Å and 2 Co at 2.11 and 2.17 Å", "B4": "4 B (1 at 1.64, 2 at 1.78 and 1 at 1.88 Å) and 4 Co (1 at 1.99, 2 at 2.09 and 1 at 2.42 Å)", "B5 and B9": "4 B at 1.64 to 1.84 Å and 3 Co at 1.96 to 2.16 Å", "B6 and B7": "5 B at 1.66 to 1.87 Å and 2 Co at 2.16 to 2.17 Å", "B8": "4 B (1 at 1.72, 1 at 1.74 and 2 at 1.78 Å) and 5 Co (1 at 2.13, 2 at 2.28 and 2 at 2.47 Å)"}, "lowest_mixture_of_other_formulas": [{"formula": "B", "share_of_atoms": 0.524}, {"formula": "CoB", "space_group": "Pnma", "share_of_atoms": 0.476, "formation_energy_eV_per_atom": -0.287, "structure_is_from": "the Materials Project"}], "energy_above_that_mixture_meV_per_atom": 30}, "notes_on_the_results": {"notes": ["The formation energy is relative to ferromagnetic fcc Co (lower in r²SCAN than its usual form) and α-rhombohedral B.", "The relaxed crystal is itself among the listed phases, one from the Materials Project, and the Materials Project or the COD lists a sample in its space group.", "No lower state came from starting with parallel or opposed spins."]}, "run_times": {"relaxation_and_ground_state": ["The learned potential PET-OMat, first guess at the structure, which DFT may not use (42 atoms): 9 s on 4 vCPUs (Intel Xeon).", "r²SCAN single point, 20 runs: from 20 s (42 atoms, 308 k-points) to 3.1 min (84 atoms, 60 k-points, spin-polarised, light settings) on 16 vCPUs, summing to 26 min.", "r²SCAN relaxation (42 atoms, 132 k-points, 7 steps): 2.2 min on 16 vCPUs (AMD EPYC).", "r²SCAN single point with band energies (42 atoms, 168 k-points, bands at 170 k-points): 29 s on 16 vCPUs (AMD EPYC).", "Together these used 7.7 vCPU-hours."]}}